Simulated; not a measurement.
{"formula": "LaRu4As12", "space_group": "Im-3", "property": "shifts of the vibrations at Γ with pressure", "method": {"name": "harmonic modes at Γ, from force constants by perturbation theory in r²SCAN, in cells with 2% less and more volume, with the shape and atoms relaxed", "program": "The DFT code, with our own scripts for the modes and their slopes", "known_error": "In our only test on a metal, Sb, the slope was nearly twice the measured one, while in 14 insulators without moments, half of 62 measured slopes, all under 10 cm⁻¹ per GPa, were met within 0.4."}, "notes": ["A Grüneisen parameter is −d ln ν/d ln V, and a slope is that times the frequency over the bulk modulus, both at zero pressure and 0 K.", "In our tests, two codes' Grüneisen parameters differed by up to 0.15 for lines above 170 cm⁻¹, and mostly by up to 0.4 for those from 90 to 150, and none under 90 was compared. For a line near 90 cm⁻¹ that pressure softens fast, they were −5.9 and −4.4.", "In our tests on 20 non-magnetic metals in r²SCAN, 1.5 times the k-points along each axis changed the highest line's Grüneisen parameter by 3% or less in 18, and by 10 and 14% in the other two.", "The k-points can move a metal's low modes far: in our tests a denser mesh raised one by half in one metal, and made a large imaginary one real in another."], "caution": "Some of these results are doubtful; see the notes after them.", "structure": {"cell": {"a": 8.545}, "sites": [["La", "2a", 0, 0, 0], ["Ru", "8c", 0.25, 0.25, 0.25], ["As", "24g", 0, 0.15, 0.3502]], "relaxed_in": "r²SCAN", "starting_structure": "a calculated one from the Open Quantum Materials Database"}, "values": {"highest_mode_slope_cm-1_per_GPa": 4.3, "highest_mode_gruneisen_parameter": 2.25, "least_gruneisen_parameter_of_modes_from_50_cm-1": 0.4, "modes": [{"frequency_cm-1": 69, "symmetry": "Tu", "allowed_in": "infrared", "gruneisen_parameter": 3.0, "slope_cm-1_per_GPa": 1.5, "kinetic_energy_and_motion": "La 81%"}, {"frequency_cm-1": 123, "symmetry": "Tu", "allowed_in": "infrared", "gruneisen_parameter": 0.9, "slope_cm-1_per_GPa": 0.8, "kinetic_energy_and_motion": "As 87%"}, {"frequency_cm-1": 125, "symmetry": "Au", "allowed_in": "neither Raman nor infrared", "gruneisen_parameter": 0.7, "slope_cm-1_per_GPa": 0.7, "kinetic_energy_and_motion": "Ru 70%, As 30%"}, {"frequency_cm-1": 137, "symmetry": "Tg", "allowed_in": "Raman", "gruneisen_parameter": 0.4, "slope_cm-1_per_GPa": 0.4, "kinetic_energy_and_motion": "As 100%"}, {"frequency_cm-1": 155, "symmetry": "Tu", "allowed_in": "infrared", "gruneisen_parameter": 0.8, "slope_cm-1_per_GPa": 1.0, "kinetic_energy_and_motion": "As 73%, Ru 27%"}, {"frequency_cm-1": 166, "symmetry": "Tg", "allowed_in": "Raman", "gruneisen_parameter": 1.3, "slope_cm-1_per_GPa": 1.6, "kinetic_energy_and_motion": "As 100%"}, {"frequency_cm-1": 166, "symmetry": "Eu", "allowed_in": "neither Raman nor infrared", "gruneisen_parameter": 0.8, "slope_cm-1_per_GPa": 1.0, "kinetic_energy_and_motion": "Ru 61%, As 39%"}, {"frequency_cm-1": 193, "symmetry": "Tu", "allowed_in": "infrared", "gruneisen_parameter": 1.93, "slope_cm-1_per_GPa": 2.7, "kinetic_energy_and_motion": "Ru 50%, As 49%"}, {"frequency_cm-1": 195, "symmetry": "Eg", "allowed_in": "Raman", "gruneisen_parameter": 2.23, "slope_cm-1_per_GPa": 3.2, "kinetic_energy_and_motion": "As 100%; stretches As–As"}, {"frequency_cm-1": 206, "symmetry": "Tu", "allowed_in": "infrared", "gruneisen_parameter": 2.18, "slope_cm-1_per_GPa": 3.3, "kinetic_energy_and_motion": "As 62%, Ru 37%"}, {"frequency_cm-1": 213, "symmetry": "Tg", "allowed_in": "Raman", "gruneisen_parameter": 1.69, "slope_cm-1_per_GPa": 2.6, "kinetic_energy_and_motion": "As 100%; stretches Ru–As"}, {"frequency_cm-1": 216, "symmetry": "Ag", "allowed_in": "Raman", "gruneisen_parameter": 1.82, "slope_cm-1_per_GPa": 2.9, "kinetic_energy_and_motion": "As 100%; stretches As–As"}, {"frequency_cm-1": 232, "symmetry": "Eg", "allowed_in": "Raman", "gruneisen_parameter": 2.31, "slope_cm-1_per_GPa": 3.9, "kinetic_energy_and_motion": "As 100%; stretches As–As"}, {"frequency_cm-1": 232, "symmetry": "Ag", "allowed_in": "Raman", "gruneisen_parameter": 2.21, "slope_cm-1_per_GPa": 3.8, "kinetic_energy_and_motion": "As 100%; stretches As–As"}, {"frequency_cm-1": 236, "symmetry": "Tu", "allowed_in": "infrared", "gruneisen_parameter": 1.7, "slope_cm-1_per_GPa": 3.0, "kinetic_energy_and_motion": "As 58%, Ru 41%; stretches As–As and Ru–As"}, {"frequency_cm-1": 237, "symmetry": "Au", "allowed_in": "neither Raman nor infrared", "gruneisen_parameter": 2.08, "slope_cm-1_per_GPa": 3.6, "kinetic_energy_and_motion": "As 70%, Ru 30%; stretches Ru–As"}, {"frequency_cm-1": 242, "symmetry": "Tu", "allowed_in": "infrared", "gruneisen_parameter": 1.87, "slope_cm-1_per_GPa": 3.3, "kinetic_energy_and_motion": "As 58%, Ru 42%; stretches Ru–As"}, {"frequency_cm-1": 253, "symmetry": "Tg", "allowed_in": "Raman", "gruneisen_parameter": 1.47, "slope_cm-1_per_GPa": 2.7, "kinetic_energy_and_motion": "As 100%; stretches Ru–As"}, {"frequency_cm-1": 256, "symmetry": "Eu", "allowed_in": "neither Raman nor infrared", "gruneisen_parameter": 2.2, "slope_cm-1_per_GPa": 4.1, "kinetic_energy_and_motion": "As 61%, Ru 39%; stretches Ru–As"}, {"frequency_cm-1": 260, "symmetry": "Tu", "allowed_in": "infrared", "gruneisen_parameter": 2.25, "slope_cm-1_per_GPa": 4.3, "kinetic_energy_and_motion": "Ru 64%, As 36%; stretches Ru–As"}], "bulk_modulus_GPa": 136}, "ground_state": {"method": "r²SCAN", "program": "dft", "energy_above_hull_meV_per_atom": 0, "magnetic_order": "none"}, "notes_on_the_results": {"notes": ["If it's really a metal, free electrons largely hide the infrared lines.", "A separate calculation of its harmonic spectrum, by frozen waves, found no imaginary mode at its own wavevectors."]}, "run_times": {"this_property": ["r²SCAN relaxation in a fixed cell, 3 runs (17 atoms, 256 k-points): from 15 s (3 steps) to 30 s (2 steps) on 16 vCPUs (AMD EPYC), summing to 61 s.", "r²SCAN DFPT Γ-point phonons with their ground state, 3 runs (17 atoms, 256 k-points): 19 to 29 min each on 16 vCPUs (AMD EPYC), summing to 75 min.", "Together these used 20 vCPU-hours."]}}